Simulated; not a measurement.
{"formula": "CaAl12O19", "space_group": "P6_3/mmc", "property": "Seebeck coefficient against doping and temperature", "of": {"carriers": "electrons"}, "method": {"name": "Boltzmann equation at a constant relaxation time, on r²SCAN's bands with spin–orbit coupling", "program": "The DFT code and BoltzTraP2 26.3.1", "known_error": "In our only tests with gaps over 1 eV in r²SCAN, on three oxides and TiCoSb, whose gaps reach 2.2 eV, it fell short of all 14 measured coefficients, typically by a third. Our checks add no k-points between the lines that a note describes, so a value can occasionally be off by several times what they show, above all where many bands cross near an edge, as in a supercell."}, "notes": ["Each mass is that of one parabolic band with as many electrons and the same conductivity or Seebeck coefficient.", "The values without an axis are for grains of all orientations side by side.", "While one sign of carrier conducts, the coefficient depends on how the relaxation time changes with energy, and not on its length. The second set of values has scattering in proportion to the density of states, which in doped crystals missed measurements by more, nearly always falling short, and sometimes had the wrong sign.", "The highest power factor is sought among the dopings of 10¹⁷ to 10²¹ per cm³ that give the coefficient the carriers' own sign, and leave the Fermi level within 0.5 eV of the gap.", "Doping only moves the Fermi level in the static crystal's bands, which is crude at 10²¹ per cm³. Phonon drag and polarons are left out, and whether the crystal can be so doped or so heated isn't calculated.", "The remaining notes are on the crystal's structure and ground state.", "The gap in r²SCAN is typically 20 to 30% too narrow, by our tests."], "values": {"net_doping_per_cm3": [1e+18, 1e+19, 1e+20, 1e+21], "seebeck_coefficient_microvolt_per_K": {"300 K": [-390, -201, -63, null], "600 K": [-481, -286, -115, null], "900 K": [-534, -337, -154, null]}, "seebeck_coefficient_with_scattering_by_density_of_states_microvolt_per_K": {"300 K": [-344, -159, -35, null], "600 K": [-430, -236, -72, null], "900 K": [-480, -284, -107, null]}, "seebeck_coefficient_by_axis_microvolt_per_K": {"a": {"300 K": [-391, -202, -65, null], "600 K": [-485, -290, -122, null], "900 K": [-542, -345, -165, null]}, "c": {"300 K": [-388, -198, null, null], "600 K": [null, null, null, null], "900 K": [null, null, null, null]}}, "conductivity_over_relaxation_time_1e18_per_ohm_m_s": {"300 K": [0.062, 0.61, 5.7, null], "600 K": [0.059, 0.58, 5.4, null], "900 K": [0.055, 0.55, 5.1, null]}, "conductivity_over_relaxation_time_by_axis_1e18_per_ohm_m_s": {"a": {"300 K": [0.067, 0.67, 6.4, null], "600 K": [0.065, 0.65, 6.2, null], "900 K": [0.063, 0.63, 6.1, null]}, "c": {"300 K": [0.051, 0.5, null, null], "600 K": [null, null, null, null], "900 K": [null, null, null, null]}}, "fermi_level_above_the_conduction_band_bottom_eV": {"300 K": [-0.05, 0.02, 0.16, null], "600 K": [-0.16, -0.03, 0.15, null], "900 K": [-0.29, -0.11, 0.12, null]}, "conductivity_mass_in_electron_masses": {"300 K": [0.46, 0.46, 0.5, null], "600 K": [0.48, 0.48, 0.52, null], "900 K": [0.51, 0.51, 0.55, null]}, "seebeck_mass_in_electron_masses": {"300 K": [0.45, 0.45, 0.46, null], "600 K": [0.45, 0.45, 0.46, null], "900 K": [0.46, 0.46, 0.46, null]}, "highest_power_factor_over_relaxation_time_1e10_W_per_m_K2_s": {"300 K": 2.8, "600 K": 7.3, "900 K": 12}, "doping_at_that_power_factor_per_cm3": {"300 K": 3e+19, "600 K": 7e+19, "900 K": 1e+20}, "seebeck_coefficient_at_that_power_factor_microvolt_per_K": {"300 K": -132, "600 K": -142, "900 K": -149}, "gap_of_these_bands_eV": 5.42}, "structure": {"cell": {"a": 5.562, "c": 21.819}, "sites": [["Ca", "2c", "1/3", "2/3", 0.25], ["Al", "2a", 0, 0, 0], ["Al", "2b", 0, 0, 0.25], ["Al", "4f", "1/3", "2/3", 0.5283], ["Al", "4f", "1/3", "2/3", 0.6912], ["Al", "12k", 0.1683, 0.3366, 0.1095], ["O", "4e", 0, 0, 0.1501], ["O", "4f", "1/3", "2/3", 0.0546], ["O", "6h", 0.8184, 0.6368, 0.25], ["O", "12k", 0.155, 0.31, 0.5523], ["O", "12k", 0.4966, 0.9932, 0.1494]], "relaxed_in": "r²SCAN", "starting_structure": "a calculated one from the Materials Project"}, "ground_state": {"method": "r²SCAN", "program": "dft", "energy_above_hull_meV_per_atom": 3, "magnetic_order": "none"}, "notes_on_the_results": {"notes": ["The bands have a gap of 5.42 eV, against a gap of 5.42 eV without spin–orbit coupling.", "The sums count the calculated bands' states within 1.2 eV of the band edges, with BoltzTraP2's limit on the Fermi function's argument (fd._FD_XMAX) set to 60. For the second set, our script finds the mean squared velocity at each energy in bins of 0.005 meV, on up to eight randomly shifted k-meshes.", "BoltzTraP2 interpolated the bands from 117 k-points that symmetry leaves distinct, and misses further points near the edges by about 1 meV. The crystal's lattice planes lie up to 21.8 Å apart, so each k-point near a band edge was put on a line of 16 across the zone, at right angles to those planes. As a check, the sums were repeated with lines of half as many, and with a Fourier series that is smoother from one line to the next, each time with other random shifts. That changes the given tables of Seebeck coefficients and conductivities by 4% or less, with a coefficient's size taken as at least 86 μV/K and at most 500. Any that it changes by over 5%, or doesn't give, is null, as is an axis's coefficient wherever its conductivity is. So is any mass or power factor that rests on one, or itself changes by over 10%, or whose best doping isn't settled.", "A Seebeck coefficient is also null where the Fermi level would lie over 0.5 eV beyond the gap, which wasn't calculated."]}, "run_times": {"this_property": ["r²SCAN+SOC single point with band energies, 4 runs (64 atoms, 32 k-points): from 57 s (bands at 16 k-points) to 7.1 min (bands at 93 k-points) on 16 vCPUs, summing to 11 min.", "BoltzTraP2, band interpolation and Boltzmann transport, 3 runs (64 atoms, 23 bands): from 33 s (65 irreducible k-points) to 65 s (117 irreducible k-points) on 4 vCPUs (Intel Xeon), summing to 2.5 min.", "Together these used 3.0 vCPU-hours."]}}